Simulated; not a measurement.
{"formula": "MgTi4S8", "space_group": "R-3m", "property": "plasma frequency and Fermi velocity", "method": {"name": "r²SCAN", "program": "The DFT code and BoltzTraP2 26.3.1", "known_error": "In our tests on 28 metals, its plasma frequencies missed the measured ones by 13% in the median and were mostly too high, most of all in the magnets Fe and FeSn, at 1.7 and 2.6 times the measured."}, "notes": ["BoltzTraP2 interpolated the bands from 111 irreducible k-points. The sums over the Fermi surface are at 300 K, without spin–orbit coupling. The plasma frequency is Drude's, unscreened. All electrons are taken to have one mean free path λ, which isn't calculated. Correlations that make electrons heavier are left out.", "These are the figures of the magnetic order that is given, and can change much with that order.", "The remaining notes are on the crystal's structure and ground state.", "Without a U, r²SCAN can turn an insulating sulfide or selenide with moments into a metal, as r²SCAN did GaV₄S₈ in our tests, though most such metals had no gap in HSE06 either.", "r²SCAN can give a metal moments that are too large, or that the real one lacks, and can choose the wrong order."], "structure": {"cell": {"a": 6.849, "c": 18.491}, "sites": [["Mg", "3a", 0, 0, 0], ["Ti", "3b", 0, 0, 0.5], ["Ti", "9d", 0.5, 0, 0.5], ["S", "6c", 0, 0, 0.2425], ["S", "18h", 0.1664, 0.8336, 0.5782]], "relaxed_in": "r²SCAN", "starting_structure": "a calculated one from the Materials Project"}, "values": {"plasma_frequency_eV": 2.62, "rms_fermi_velocity_1e5_m_per_s": 3.55, "resistivity_times_mean_free_path_1e-16_ohm_m2": 26.5, "lowest_plasma_frequency_eV": 1.2, "highest_plasma_frequency_eV": 3.1, "resistivity_times_mean_free_path_along_best_axis_1e-16_ohm_m2": 19.2, "resistivity_times_mean_free_path_along_worst_axis_1e-16_ohm_m2": 112, "spin_polarisation_of_current_percent": 18}, "ground_state": {"method": "r²SCAN", "program": "dft", "energy_above_hull_meV_per_atom": 12, "magnetic_order": "ferromagnetic"}, "notes_on_the_results": {"notes": ["The plasma frequency is 3.10 eV in the ab plane and 1.20 along c, with a root mean square of 2.62.", "The resistivity times λ is 19.2 × 10⁻¹⁶ Ω m² in the ab plane and 112 along c, with a harmonic mean of 26.5.", "The mean plasma frequency is 2.01 eV for the majority spin and 1.68 eV for the minority spin, which add in squares. In these sums the two spins have 0.20 and 0.20 states per eV and atom, with root-mean-square velocities of 3.84 and 3.22 × 10⁵ m/s. With one relaxation time, the current's spin polarisation is 18%, in favour of the majority spin.", "The remaining notes are on the crystal's structure and ground state.", "Another structure of this formula, one from Alexandria in space group C2/m, lies 10 meV per atom below the crystal."]}, "run_times": {"this_property": ["r²SCAN single point with band energies, 3 runs (13 atoms, 8×8×8 k-mesh, spin-polarised): from 10 s (bands at 44 k-points) to 23 s (bands at 320 k-points) on 16 vCPUs (AMD EPYC), summing to 47 s.", "BoltzTraP2, band interpolation and Boltzmann transport, 2 runs (13 atoms, 11 bands): 5 s (44 irreducible k-points) and 5 s (111 irreducible k-points) on 4 vCPUs (AMD EPYC).", "Together these used 13 vCPU-minutes."]}}